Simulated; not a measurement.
{"formula": "SeBrCl3", "space_group": "Cc", "property": "effective masses", "method": {"name": "r²SCAN+rVV10 without spin–orbit coupling or phonons, as the bare bands' conductivity masses, averaged over each edge's carriers at 300 K", "program": "The DFT code and BoltzTraP2 26.3.1", "known_error": "In our tests against HSE06 with spin–orbit coupling, r²SCAN's mean masses were 8% off for the electrons of 12 semiconductors and 13% off for the holes of nine, which were mostly too light."}, "notes": ["A carrier's mass is the harmonic mean over directions.", "The distance to the next band is the least at one k-point, among the states within 0.1 eV of the edge.", "Coordinates of k are in the reciprocal axes of the conventional cell.", "The remaining notes are on the crystal's structure and ground state.", "The gap of a halide in r²SCAN+rVV10 is typically 25 to 35% too narrow, by our tests."], "values": {"electron_mass_mₑ": 1.2, "electron_masses_by_direction_mₑ": {"at 17° from a": 0.57, "along b": 2.3, "at 17° from the normal to the ab plane": 2.7}, "electron_density_of_states_mass_mₑ": 2.5, "effective_density_of_conduction_states_at_300_K_per_cm3": 9.8e+19, "conduction_bottom_at": "near k = (0, 0, 0.44)", "distance_to_the_next_conduction_band_eV": 0.0, "hole_mass_mₑ": 2.0, "hole_masses_by_direction_mₑ": {"along b": 1.6, "at 11° from the normal to the ab plane": 1.8, "at 11° from a": 3.5}, "hole_density_of_states_mass_mₑ": 2.0, "effective_density_of_valence_states_at_300_K_per_cm3": 6.9e+19, "valence_top_at": "zone-boundary point k = (0, 1, 0)", "distance_to_the_next_valence_band_eV": 0.09}, "structure": {"cell": {"a": 7.278, "b": 14.588, "c": 6.213, "beta": 124.17}, "sites": [["Se", "4a", 0, 0.0785, 0], ["Br", "4a", 0.2389, 0.1843, 0.99], ["Cl", "4a", 0.2392, 0.0646, 0.4704], ["Cl", "4a", 0.257, 0.4353, 0.0321], ["Cl", "4a", 0.2805, 0.3217, 0.5146]], "relaxed_in": "r²SCAN+rVV10", "starting_structure": "a calculated one from the Alexandria database"}, "ground_state": {"method": "r²SCAN+rVV10", "program": "dft", "energy_above_hull_meV_per_atom": 23, "magnetic_order": "none"}, "run_times": {"this_property": ["r²SCAN+rVV10 single point with band energies, 6 runs (10 atoms, 40 k-points): from 12 s (bands at 63 k-points) to 29 s (bands at 282 k-points) on 16 vCPUs, summing to 1.8 min.", "r²SCAN+rVV10 single point with band energies (10 atoms, 40 k-points, bands at 1 k-point): 6 s on 4 vCPUs (AMD EPYC).", "BoltzTraP2, band interpolation and Boltzmann transport (10 atoms, 8 bands, 735 irreducible k-points): 38 s on 4 vCPUs (AMD EPYC).", "Together these used 32 vCPU-minutes."]}}